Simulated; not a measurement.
{"case": "Te in place of Si at the interface of NiSi(001) on Si(001)", "method": "The results below are calculated by density functional theory, and not measured. Each follows the name of its functional. The learned potential PET-MAD relaxed 305 starting structures. From its lowest and displacements of the best, r²SCAN in our DFT code (PAW, 500 eV, Gaussian smearing of 0.1 eV) relaxed 28 to 0.02 eV/Å on a shifted 3×2 k-mesh, and gave the listed sites' values on 5×4. The slab has a dipole correction. Its two ends are held, at the distance that PET-MAD's relaxation or else the clean cell gave, unless r²SCAN's stress across it was over 0.3 GPa and so reset that. HSE06, also in our DFT code, ran on the whole cell at r²SCAN's structures. Its value is its difference from r²SCAN on 3×2, added to r²SCAN's. Taking that on 2×2 instead moves the energies and shifts that are given by up to 0.02 eV. For 5 of HSE06's sites our DFT code warned that a state with a gap or unpaired electrons might lie lower, which wasn't pursued. Band edges are the bulk crystal's in the same functional, placed in the cell by the potential at its atoms. For the lower density, only each region's lowest site, and any undistorted rival of a distorted one, were relaxed again by r²SCAN in a wider cell, with spin where they had it and values on 2×3. The meshes leave a change of under about 0.03 eV between the densities unresolved. A site has spin only where a moment is given. Nothing has spin–orbit coupling.", "check_against_measurements": "This method failed its check against measurements: r²SCAN missed 14 segregation and partition energies at silicides and germanides by 0.46 eV (root mean square), against 0.28 eV for guessing zero, though nearly all of those rest on one study each and about half weren't at equilibrium. Its shifts at the lowest site missed 22 measured changes in the effective barrier, mostly at unknown densities of dopant, by 0.26 eV, against 0.29 eV for guessing no change, and had the right sign for only 11 of the 15 that were 0.1 eV or more. No measurement tested the segregation energy from the semiconductor's interior, which site is lowest, the barriers themselves, or any value in HSE06 or at the lower density.", "numerical_checks": "In 24 cases at contacts, r²SCAN single points in VASP came within 0.08 eV of our DFT code's for one segregation energy each and any shift, and a finer k-mesh moved those by up to 0.04 eV. A longer search found no lower site for that energy but for a form of Se in Si that only a dense sheet can take. A slab thinner by a fifth moved four dopants' energies at one contact by up to 0.07 eV from the semiconductor's interior and 0.13 eV from the metal's.", "limits": "This is one ordered interface at 0 K, with one dopant atom in each cell. It has no steps, dislocations, vacancies, clusters or second phases, which can dominate a real sample, and nothing tests whether so much of the dopant would dissolve.", "interface": "Calculated figures here are r²SCAN's, unless another method is named. NiSi (MnP type, space group Pnma, with a = 5.11, b = 3.35 and c = 5.57 Å before straining) is laid with its (001) face on Si(001), and its [2 1 0] direction along the semiconductor's [0 1 0]. The semiconductor has r²SCAN's own lattice, and the contact is strained to fit it, by +1.3% along that direction and +2.7% across it, with a shear strain of 0.5%. That leaves it under a mean tension of 3.5 GPa, which a relaxed film lacks. That stress lowers a dopant's energy inside the contact by about 0.11 eV for each 5 Å³ that it adds, and does the opposite for one that shrinks the crystal. This orientation was picked because it fits a small cell, and needn't be the one in which a real film grows. The Si ends in a plane of 5 Si (a whole one has 6), with 1 bond between those atoms. The next plane has 1 Ni, and the one over it 6 Si. At the interface, 1 Si and 1 Ni lie off the contact's own sites, and are counted with it. The bonds from the semiconductor to the contact, up to 1.2 times the sum of the covalent radii, are 8 Si–Ni of 2.30 to 2.79 Å and 7 Si–Si of 2.32 to 2.61 Å. The slab has 30 Å of the semiconductor under 17 Å of the contact. The contact's far face is held on the strained crystal's sites, and is bare. Hydrogen closes every bond of the semiconductor's far face. The learned potential PET-MAD searched over where each crystal ends and how the two lie, with single atoms of Ni and Si added or removed, and r²SCAN relaxed 10 of its lowest structures. The lowest of those was taken. Short anneals with that potential then found no lower arrangement of the same atoms, and in r²SCAN another is only 0.07 eV higher. The search may have missed a lower structure, and kept only abrupt ones, so any mixing or further reaction of the two crystals is left out. The structure wasn't compared with a measured one.", "definitions": "The segregation energy is that of the cell with Te on the lowest site found at the interface, less that with it on the lowest found in one side's interior, both in place of Si. It is negative where the dopant prefers the interface, which reaches from about 3.4 Å under the boundary to 3.7 Å over it. The boundary is the height at which Si, below, meets NiSi. The energies in sites count from that lowest site at the interface. Every cell is neutral and has one dopant, so in an interior too the dopants form a sheet. Its carriers can pass to the other side, 1 to 2 nm away, so that reference isn't a bulk crystal's at a set Fermi level. The shift is the doped cell's barrier for electrons less the clean cell's, from the electrostatic potential at the deep atoms of each side, so that it includes any band bending in the first 1 to 2 nm. The barrier for holes changes by as much the other way. A barrier lies between the Fermi level and a band edge of bulk Si, and is negative where the Fermi level is in that band. Te was also tried in place of Ni or as an interstitial, with DFT only where the potential put that near the lowest. Sites that replace different atoms are compared at the chemical potentials that the crystals Si and NiSi set.", "warnings": ["In r²SCAN the fit leaves NiSi under a mean tension of 3.5 GPa, which can move a misfitting dopant's energy there by tenths of an eV from a relaxed film's.", "Some of these results are doubtful; see the notes after them."], "dopant_density_in_1e14_per_cm2": 1.12, "segregation_energy_eV": {"from the interior of Si": {"r2SCAN": -2.27, "HSE06": -2.49}, "from the interior of NiSi": {"r2SCAN": -2.26, "HSE06": -2.21}}, "electron_barrier_shift_eV": {"r2SCAN": -0.16, "HSE06": -0.19}, "lowest_site_at_the_interface": {"relaxed_in": "r2SCAN", "place": "the first atomic layer of Si", "sort": "in place of Si", "height_over_the_boundary_A": 0.0, "neighbours": "3 Si at 2.54 to 2.81 Å and 2 Ni at 2.58 to 2.96 Å", "replaces_atom": 120}, "partition_energy_eV": {"inside NiSi less inside Si": {"r2SCAN": -0.01, "HSE06": -0.28}}, "barriers_eV": {"r2SCAN": {"clean": {"for electrons": 0.67, "for holes": 0.11}, "doped": {"for electrons": 0.51, "for holes": 0.27}}, "HSE06": {"clean": {"for electrons": 0.9, "for holes": 0.25}, "doped": {"for electrons": 0.71, "for holes": 0.44}}}, "at_a_lower_density_in_r2SCAN": {"dopant_density_in_1e14_per_cm2": 0.56, "segregation_energy_eV": {"from the interior of Si": -2.17, "from the interior of NiSi": -2.29}, "electron_barrier_shift_eV": -0.07, "neighbours_at_the_interface": "3 Si at 2.54 to 2.80 Å and 2 Ni at 2.57 to 2.95 Å"}, "sites": [{"relaxed_in": "r2SCAN", "place": "the interior of Si", "sort": "in place of Si", "height_over_the_boundary_A": -13.6, "neighbours": "4 Si at 2.66 to 2.67 Å", "replaces_atom": 74, "counts_as_the_interface": false, "energy_eV": {"r2SCAN": 2.27, "HSE06": 2.49}, "raises_the_upper_ends_levels_against_the_lowers_by_eV": {"r2SCAN": 0.67}}, {"relaxed_in": "r2SCAN", "place": "the seventh atomic layer of Si", "sort": "in place of Si", "height_over_the_boundary_A": -8.2, "neighbours": "4 Si at 2.65 to 2.67 Å", "replaces_atom": 96, "counts_as_the_interface": false, "energy_eV": {"r2SCAN": 2.04}, "raises_the_upper_ends_levels_against_the_lowers_by_eV": {"r2SCAN": 0.66}}, {"relaxed_in": "r2SCAN", "place": "the third atomic layer of Si", "sort": "in place of Si", "height_over_the_boundary_A": -2.8, "neighbours": "3 Si at 2.54 to 2.60 Å", "replaces_atom": 142, "largest_move_of_another_atom_A": 1.2, "counts_as_the_interface": true, "energy_eV": {"r2SCAN": 0.65, "HSE06": 0.66}, "electron_barrier_shift_eV": {"r2SCAN": -0.51, "HSE06": -0.6}}, {"relaxed_in": "r2SCAN", "place": "the second atomic layer of Si", "sort": "in place of Si", "height_over_the_boundary_A": -1.3, "neighbours": "1 Ni at 2.53 Å and 2 Si at 2.59 Å", "replaces_atom": 149, "largest_move_of_another_atom_A": 1.3, "counts_as_the_interface": true, "energy_eV": {"r2SCAN": 0.04, "HSE06": 0.02}, "electron_barrier_shift_eV": {"r2SCAN": -0.37, "HSE06": -0.44}}, {"relaxed_in": "r2SCAN", "place": "the second atomic layer of Si", "sort": "in place of Si", "height_over_the_boundary_A": -1.2, "neighbours": "1 Ni at 2.49 Å and 2 Si at 2.62 to 2.63 Å", "replaces_atom": 149, "counts_as_the_interface": true, "energy_eV": {"r2SCAN": 0.16}, "electron_barrier_shift_eV": {"r2SCAN": -0.39}}, {"relaxed_in": "r2SCAN", "place": "the first atomic layer of Si", "sort": "in place of Si", "height_over_the_boundary_A": 0.0, "neighbours": "3 Si at 2.54 to 2.81 Å and 2 Ni at 2.58 to 2.96 Å", "replaces_atom": 120, "counts_as_the_interface": true, "energy_eV": {"r2SCAN": 0.0, "HSE06": 0.0}, "electron_barrier_shift_eV": {"r2SCAN": -0.16, "HSE06": -0.19}}, {"relaxed_in": "r2SCAN", "place": "the second atomic layer of NiSi", "sort": "in place of Si", "height_over_the_boundary_A": 1.0, "neighbours": "4 Ni at 2.53 to 2.62 Å", "replaces_atom": 177, "moved_off_that_site_A": 0.5, "largest_move_of_another_atom_A": 0.7, "counts_as_the_interface": true, "energy_eV": {"r2SCAN": 0.19}, "electron_barrier_shift_eV": {"r2SCAN": -0.01}}, {"relaxed_in": "r2SCAN", "place": "the interior of NiSi", "sort": "in place of Si", "height_over_the_boundary_A": 9.6, "neighbours": "6 Ni at 2.41 to 2.52 Å", "replaces_atom": 233, "counts_as_the_interface": false, "energy_eV": {"r2SCAN": 2.28}}, {"relaxed_in": "r2SCAN", "place": "the interior of NiSi", "sort": "in place of Si", "height_over_the_boundary_A": 9.6, "neighbours": "6 Ni at 2.43 to 2.51 Å", "replaces_atom": 249, "counts_as_the_interface": false, "energy_eV": {"r2SCAN": 2.26, "HSE06": 2.21}}], "change_in_an_electrons_potential_energy": {"about": "In r²SCAN, with the dopant on that lowest site: the median over the other atoms in slices of 4 Å, against the deep atoms of Si.", "height_over_the_boundary_A": [-29, -26, -22, -18, -14, -10, -5, -2, 2, 6, 10, 14, 16], "eV": [0.0, 0.0, 0.0, 0.0, 0.0, -0.01, -0.01, -0.01, 0.14, 0.16, 0.16, 0.16, 0.16]}, "structures": {"about": "Cartesian positions in Å, both relaxed in r²SCAN. The doped one has the lowest site at the interface, and began from PET-MAD's relaxed structure. Atoms count from 1.", "cell": [[3.8496, 7.6993, 0.0], [-7.6993, 7.6993, 0.0], [0.0, 0.0, 60.9708]], "boundary_z": 37.75, "held_atoms": [1, 2, 9, 10, 17, 18, 25, 26, 33, 34, 41, 42, 49, 50, 51, 52, 53, 54, 55, 56, 57, 58, 59, 60, 204, 205, 206, 207, 220, 221, 222, 223, 236, 237, 238, 239, 252, 253, 254, 255, 268, 269, 270, 271], "clean": ["Si 3.535 7.681 7.873", "Si 0.033 1.907 9.158", "Si -5.745 5.756 10.518", "Si -5.783 7.681 11.877", "Si -0.008 11.530 13.237", "Si -3.854 5.755 14.597", "Si 1.920 9.605 15.958", "Si -1.929 3.830 17.319", "Si -0.315 3.832 7.873", "Si 0.033 5.756 9.159", "Si -5.746 9.605 10.518", "Si 1.917 3.831 11.877", "Si -3.858 7.680 13.237", "Si -3.854 9.605 14.598", "Si -1.929 5.755 15.958", "Si -1.929 7.679 17.318", "Si -0.315 7.681 7.873", "Si 0.033 9.606 9.159", "Si 1.954 5.756 10.518", "Si 1.917 7.681 11.877", "Si -3.858 11.530 13.237", "Si -3.854 13.454 14.597", "Si -1.929 9.605 15.958", "Si -1.929 11.529 17.319", "Si -0.315 11.531 7.873", "Si -3.817 5.756 9.159", "Si -1.896 1.906 10.518", "Si -1.933 3.831 11.877", "Si 3.842 7.680 13.237", "Si -0.005 1.906 14.597", "Si -1.930 13.454 15.958", "Si -5.779 7.679 17.318", "Si -4.165 7.681 7.873", "Si -3.817 9.606 9.159", "Si -1.896 5.756 10.518", "Si -1.933 7.681 11.877", "Si -0.008 3.831 13.237", "Si -0.005 5.755 14.597", "Si -5.779 9.605 15.958", "Si -5.779 11.529 17.319", "Si -4.164 11.531 7.873", "Si -3.816 13.456 9.159", "Si -1.896 9.605 10.518", "Si -1.933 11.530 11.877", "Si -0.008 7.680 13.237", "Si -0.005 9.605 14.598", "Si 1.920 5.755 15.958", "Si 1.920 7.679 17.318", "H 2.062 7.680 7.670", "H -7.448 7.681 6.500", "H 0.252 3.832 6.500", "H -1.788 3.831 7.670", "H -1.788 7.683 7.670", "H 0.252 7.680 6.501", "H -1.788 11.531 7.670", "H -3.599 3.832 6.500", "H -5.638 7.681 7.670", "H -3.597 7.682 6.500", "H -5.637 11.531 7.671", "H -3.597 11.531 6.501", "Si -3.854 15.378 18.679", "Si -0.004 1.904 20.039", "Si -1.928 13.454 21.402", "Si -5.778 7.680 22.763", "Si -0.003 11.527 24.118", "Si -3.856 5.751 25.477", "Si 1.924 9.603 26.849", "Si -1.931 3.830 28.212", "Si -3.853 15.369 29.562", "Si -0.005 3.830 18.680", "Si -0.004 5.755 20.040", "Si -5.779 9.603 21.399", "Si -5.778 11.527 22.759", "Si -3.853 7.681 24.125", "Si -3.852 9.607 25.487", "Si -1.932 5.746 26.836", "Si -1.925 7.673 28.185", "Si -0.009 3.836 29.577", "Si -0.004 7.679 18.678", "Si -0.004 9.603 20.039", "Si 1.921 5.755 21.402", "Si 1.921 7.679 22.764", "Si -3.852 11.526 24.119", "Si -3.852 13.449 25.479", "Si -1.923 9.611 26.846", "Si -1.925 11.536 28.213", "Si -0.003 7.657 29.543", "Si -0.004 11.529 18.680", "Si -3.854 5.755 20.040", "Si 1.921 9.602 21.400", "Si -1.928 3.829 22.758", "Si -3.853 15.379 24.125", "Si -0.003 1.907 25.485", "Si -1.929 13.452 26.841", "Si -5.780 7.679 28.197", "Si -0.003 11.531 29.582", "Si -3.854 7.679 18.678", "Si -3.854 9.603 20.039", "Si -1.929 5.756 21.401", "Si -1.928 7.680 22.763", "Si -0.004 3.827 24.118", "Si -0.004 5.748 25.481", "Si -5.779 9.610 26.848", "Si -5.777 11.531 28.218", "Si -3.848 7.685 29.541", "Si -3.854 11.529 18.680", "Si -3.853 13.454 20.041", "Si -1.929 9.602 21.399", "Si -1.928 11.526 22.758", "Si -0.003 7.679 24.126", "Si 0.000 9.606 25.484", "Si 1.923 5.744 26.839", "Si 1.926 7.666 28.195", "Si -3.847 11.535 29.580", "Si -0.022 1.896 30.914", "Si -5.741 5.768 32.292", "Si -5.772 7.706 33.649", "Si 0.009 11.466 35.071", "Si -4.063 5.712 36.398", "Si -1.727 1.905 37.974", "Si -0.002 5.762 30.946", "Si -5.784 9.593 32.247", "Si -5.773 11.502 33.606", "Si -3.907 7.696 35.088", "Si -3.691 9.689 36.354", "Si -2.002 5.783 37.556", "Si -0.018 9.568 30.900", "Si 1.926 5.772 32.310", "Si 1.911 7.706 33.685", "Si -3.771 11.503 34.866", "Si -3.848 13.397 36.214", "Si -2.267 7.785 38.707", "Si -3.834 5.784 30.920", "Si 1.890 9.587 32.263", "Si -1.997 3.822 33.589", "Si 0.010 0.012 35.015", "Si 0.012 1.956 36.363", "Si -2.168 13.195 37.837", "Si -3.844 9.594 30.916", "Si -1.930 5.791 32.313", "Si -1.928 7.685 33.750", "Si -0.072 3.782 34.877", "Si -0.032 5.691 36.228", "Si -5.747 10.341 37.471", "Si -3.840 13.460 30.950", "Si -1.921 9.555 32.285", "Si -1.840 11.497 33.589", "Si 0.027 7.764 35.120", "Si 0.037 9.645 36.636", "Si 1.928 5.040 37.331", "Ni -5.861 9.662 39.691", "Ni 0.779 4.334 40.373", "Si -3.802 9.717 38.960", "Si -4.628 11.447 40.749", "Ni -2.969 8.458 42.410", "Ni -4.143 10.689 43.003", "Si -5.232 9.022 41.822", "Si 1.263 3.597 43.589", "Ni -0.466 6.515 39.768", "Ni -1.244 9.086 40.318", "Si 1.891 6.129 39.381", "Si 0.825 8.195 40.809", "Ni 2.346 5.218 42.394", "Ni 1.210 7.523 43.044", "Si 0.089 5.824 41.917", "Si -1.030 8.241 43.635", "Ni -2.566 11.567 39.612", "Ni -3.786 13.638 40.447", "Si -0.415 10.983 39.132", "Si -5.179 5.426 40.746", "Ni 0.052 9.830 42.382", "Ni -1.050 12.223 43.012", "Si -2.165 10.650 41.739", "Si -3.324 12.884 43.521", "Ni 2.879 8.185 39.696", "Ni -2.376 2.676 40.278", "Si -6.408 7.429 39.241", "Si -0.033 2.162 40.918", "Ni -6.016 6.835 42.350", "Ni 0.485 1.402 43.096", "Si 3.219 7.462 41.904", "Si -1.842 2.031 43.618", "Ni -3.042 5.229 39.689", "Ni -4.279 7.652 40.189", "Si -1.078 4.114 39.054", "Si -2.252 6.872 41.066", "Ni -0.762 3.649 42.432", "Ni -1.870 5.993 43.142", "Si -2.930 4.332 41.829", "Si -4.090 6.748 43.606", "Ni -1.899 9.864 37.856", "Ni -5.660 9.812 45.120", "Ni 0.883 4.401 45.786", "Si -3.396 9.184 44.576", "Si -4.540 11.441 46.317", "Ni -2.997 8.345 47.832", "Ni -5.662 9.812 50.557", "Ni 0.883 4.413 51.214", "Ni -4.153 10.652 48.504", "Si -3.394 9.131 50.017", "Si -5.266 9.025 47.302", "Si 1.271 3.621 49.037", "Si -4.553 11.446 51.802", "Ni -3.007 8.348 53.259", "Ni -4.162 10.658 53.937", "Si -5.272 9.029 52.725", "Si 1.272 3.640 54.471", "Ni -0.269 6.713 45.117", "Ni -1.424 9.052 45.796", "Si 1.985 6.023 44.569", "Si 0.834 8.346 46.332", "Ni 2.389 5.254 47.828", "Ni -0.272 6.728 50.559", "Ni -1.425 9.032 51.223", "Ni 1.233 7.555 48.509", "Si 1.997 6.041 50.020", "Si 0.123 5.926 47.297", "Si -1.034 8.247 49.049", "Si 0.834 8.366 51.802", "Ni 2.382 5.269 53.259", "Ni 1.227 7.579 53.937", "Si 0.117 5.949 52.725", "Si -1.038 8.259 54.471", "Ni -2.580 11.380 45.085", "Ni -3.731 13.657 45.746", "Si -0.329 10.685 44.543", "Si -1.472 12.988 46.323", "Ni 0.073 9.875 47.836", "Ni -2.580 11.353 50.559", "Ni -3.732 13.654 51.218", "Ni -1.078 12.191 48.509", "Si -0.315 10.665 50.019", "Si -2.190 10.575 47.287", "Si -3.342 12.871 49.044", "Si -1.473 12.986 51.803", "Ni 0.073 9.888 53.259", "Ni -1.082 12.198 53.937", "Si -2.192 10.569 52.725", "Si -3.347 12.879 54.471", "Ni 2.803 8.238 45.111", "Ni -2.222 2.855 45.793", "Si -6.454 7.588 44.573", "Si 0.059 2.181 46.320", "Ni -6.080 6.805 47.826", "Ni 2.806 8.269 50.560", "Ni -2.194 2.874 51.222", "Ni 0.459 1.401 48.505", "Si -6.474 7.587 50.016", "Si 3.204 7.461 47.295", "Si -1.810 2.081 49.048", "Si 0.065 2.207 51.802", "Ni -6.087 6.809 53.259", "Ni 0.458 1.419 53.937", "Si 3.197 7.489 52.725", "Si -1.807 2.100 54.471", "Ni -3.364 5.193 45.120", "Ni -4.494 7.520 45.782", "Si -1.099 4.472 44.618", "Si -2.240 6.822 46.326", "Ni -0.705 3.707 47.825", "Ni -3.352 5.193 50.558", "Ni -4.503 7.495 51.216", "Ni -1.845 6.022 48.505", "Si -1.086 4.501 50.016", "Si -2.967 4.398 47.293", "Si -4.109 6.712 49.042", "Si -2.245 6.828 51.801", "Ni -0.697 3.729 53.259", "Ni -1.852 6.039 53.937", "Si -2.962 4.410 52.725", "Si -4.117 6.719 54.471"], "doped": ["Si 3.535 7.681 7.700", "Si 0.033 1.907 8.985", "Si -5.745 5.755 10.346", "Si -5.779 7.679 11.705", "Si -0.003 11.527 13.065", "Si -3.848 5.752 14.426", "Si 1.928 9.601 15.787", "Si -1.919 3.826 17.149", "Si -0.315 3.832 7.700", "Si 0.033 5.756 8.986", "Si -5.745 9.604 10.345", "Si 1.920 3.829 11.705", "Si -3.853 7.678 13.066", "Si -3.848 9.602 14.426", "Si -1.922 5.751 15.787", "Si -1.919 7.675 17.148", "Si -0.315 7.681 7.700", "Si 0.033 9.606 8.986", "Si 1.955 5.755 10.345", "Si 1.921 7.679 11.705", "Si -3.853 11.527 13.065", "Si -3.848 13.451 14.426", "Si -1.922 9.601 15.787", "Si -1.919 11.525 17.149", "Si -0.315 11.531 7.700", "Si -3.817 5.756 8.986", "Si -1.895 1.905 10.345", "Si -1.929 3.829 11.705", "Si 3.846 7.678 13.066", "Si 0.002 1.903 14.426", "Si -1.922 13.450 15.787", "Si -5.769 7.675 17.148", "Si -4.165 7.681 7.700", "Si -3.817 9.606 8.986", "Si -1.895 5.755 10.345", "Si -1.929 7.679 11.705", "Si -0.003 3.828 13.065", "Si 0.002 5.752 14.426", "Si -5.771 9.601 15.787", "Si -5.769 11.525 17.149", "Si -4.164 11.531 7.700", "Si -3.816 13.456 8.986", "Si -1.895 9.604 10.345", "Si -1.929 11.528 11.705", "Si -0.003 7.678 13.066", "Si 0.002 9.602 14.426", "Si 1.928 5.751 15.787", "Si 1.930 7.675 17.148", "H 2.062 7.680 7.497", "H -7.448 7.681 6.327", "H 0.252 3.832 6.327", "H -1.788 3.831 7.497", "H -1.788 7.683 7.497", "H 0.252 7.680 6.328", "H -1.788 11.531 7.497", "H -3.599 3.832 6.327", "H -5.638 7.681 7.497", "H -3.597 7.682 6.327", "H -5.637 11.531 7.498", "H -3.597 11.531 6.328", "Si -3.843 15.373 18.509", "Si 0.009 1.898 19.871", "Si -1.914 13.447 21.232", "Si -5.762 7.672 22.594", "Si 0.014 11.520 23.950", "Si -3.836 5.743 25.312", "Si 1.944 9.592 26.679", "Si -1.906 3.815 28.044", "Si -3.828 15.369 29.391", "Si 0.006 3.825 18.510", "Si 0.009 5.750 19.871", "Si -5.765 9.596 21.231", "Si -5.762 11.521 22.591", "Si -3.837 7.672 23.957", "Si -3.833 9.599 25.317", "Si -1.912 5.736 26.673", "Si -1.904 7.665 28.021", "Si 0.015 3.823 29.416", "Si 0.007 7.674 18.509", "Si 0.009 9.598 19.870", "Si 1.935 5.748 21.233", "Si 1.937 7.672 22.596", "Si -3.835 11.519 23.951", "Si -3.834 13.441 25.314", "Si -1.905 9.600 26.676", "Si -1.905 11.523 28.044", "Si 0.017 7.647 29.384", "Si 0.006 11.524 18.510", "Si -3.840 5.749 19.870", "Si 1.934 9.596 21.232", "Si -1.912 3.823 22.590", "Si -3.836 15.370 23.957", "Si 0.017 1.898 25.316", "Si -1.909 13.443 26.675", "Si -5.757 7.673 28.027", "Si 0.020 11.508 29.407", "Si -3.843 7.674 18.509", "Si -3.841 9.597 19.870", "Si -1.915 5.749 21.232", "Si -1.912 7.672 22.595", "Si 0.013 3.820 23.951", "Si 0.015 5.740 25.316", "Si -5.758 9.603 26.678", "Si -5.755 11.521 28.054", "Si -3.826 7.675 29.375", "Si -3.843 11.524 18.510", "Si -3.841 13.449 19.871", "Si -1.915 9.596 21.231", "Si -1.912 11.520 22.590", "Si 0.013 7.670 23.958", "Si 0.019 9.599 25.315", "Si 1.942 5.737 26.676", "Si 1.945 7.660 28.032", "Si -3.824 11.525 29.415", "Si 0.009 1.887 30.760", "Si -5.708 5.752 32.105", "Si -5.704 7.671 33.478", "Si 0.005 11.497 34.888", "Si -4.028 5.696 36.292", "Te -1.667 1.842 37.662", "Si 0.020 5.749 30.785", "Si -5.753 9.583 32.100", "Si -5.721 11.513 33.442", "Si -3.873 7.690 34.980", "Si -3.650 9.690 36.276", "Si -1.990 5.739 37.500", "Si 0.002 9.557 30.746", "Si 1.961 5.769 32.134", "Si 1.936 7.692 33.523", "Si -3.747 11.489 34.752", "Si -3.821 13.376 36.118", "Si -2.244 7.719 38.715", "Si -3.809 5.760 30.736", "Si 1.917 9.575 32.105", "Si -1.974 3.807 33.436", "Si 0.068 -0.073 34.808", "Si 0.260 1.928 36.004", "Si -2.133 13.201 37.744", "Si -3.822 9.584 30.755", "Si -1.919 5.769 32.142", "Si -1.932 7.656 33.581", "Si -0.023 3.834 34.694", "Si -0.027 5.678 36.148", "Si -5.705 10.336 37.405", "Si -3.811 13.461 30.771", "Si -1.904 9.543 32.131", "Si -1.846 11.499 33.421", "Si 0.026 7.697 34.933", "Si -0.227 9.619 36.335", "Si 1.945 5.052 37.257", "Ni -5.876 9.648 39.622", "Ni 0.762 4.317 40.387", "Si -3.778 9.655 38.954", "Si -4.651 11.450 40.711", "Ni -2.966 8.450 42.392", "Ni -4.152 10.678 42.970", "Si -5.236 9.018 41.777", "Si 1.258 3.603 43.591", "Ni -0.385 6.546 39.789", "Ni -1.209 9.096 40.274", "Si 1.941 6.029 39.383", "Si 0.852 8.220 40.845", "Ni 2.348 5.211 42.387", "Ni 1.222 7.529 43.054", "Si 0.095 5.832 41.934", "Si -1.041 8.246 43.649", "Ni -2.607 11.564 39.557", "Ni -3.756 13.634 40.451", "Si -0.464 11.031 39.155", "Si -5.209 5.417 40.734", "Ni 0.017 9.834 42.401", "Ni -1.087 12.218 43.007", "Si -2.175 10.642 41.698", "Si -3.339 12.880 43.521", "Ni 2.903 8.152 39.714", "Ni -2.426 2.743 40.377", "Si -6.371 7.385 39.203", "Si -0.055 2.174 40.905", "Ni -6.020 6.833 42.352", "Ni 0.490 1.403 43.071", "Si 3.222 7.455 41.900", "Si -1.852 2.037 43.608", "Ni -3.066 5.229 39.691", "Ni -4.260 7.636 40.183", "Si -1.114 4.163 39.141", "Si -2.215 6.854 41.062", "Ni -0.761 3.653 42.452", "Ni -1.868 6.007 43.153", "Si -2.954 4.369 41.871", "Si -4.097 6.747 43.600", "Ni -1.883 9.829 37.813", "Ni -5.665 9.809 45.111", "Ni 0.886 4.406 45.796", "Si -3.403 9.184 44.561", "Si -4.548 11.441 46.318", "Ni -3.002 8.345 47.831", "Ni -5.664 9.813 50.556", "Ni 0.882 4.414 51.214", "Ni -4.159 10.652 48.504", "Si -3.397 9.130 50.016", "Si -5.270 9.025 47.297", "Si 1.268 3.623 49.037", "Si -4.555 11.445 51.802", "Ni -3.007 8.349 53.259", "Ni -4.162 10.658 53.937", "Si -5.272 9.029 52.725", "Si 1.272 3.640 54.471", "Ni -0.269 6.717 45.118", "Ni -1.437 9.049 45.804", "Si 1.986 6.021 44.570", "Si 0.832 8.350 46.329", "Ni 2.387 5.256 47.831", "Ni -0.275 6.728 50.556", "Ni -1.427 9.033 51.222", "Ni 1.231 7.559 48.508", "Si 1.995 6.044 50.020", "Si 0.121 5.930 47.300", "Si -1.038 8.246 49.048", "Si 0.833 8.365 51.802", "Ni 2.382 5.269 53.259", "Ni 1.227 7.579 53.937", "Si 0.117 5.949 52.725", "Si -1.038 8.259 54.471", "Ni -2.596 11.376 45.083", "Ni -3.733 13.658 45.747", "Si -0.348 10.687 44.550", "Si -1.478 12.989 46.318", "Ni 0.068 9.875 47.837", "Ni -2.584 11.354 50.557", "Ni -3.734 13.653 51.218", "Ni -1.081 12.190 48.505", "Si -0.317 10.667 50.019", "Si -2.198 10.577 47.288", "Si -3.344 12.873 49.044", "Si -1.475 12.985 51.804", "Ni 0.073 9.888 53.259", "Ni -1.082 12.198 53.937", "Si -2.192 10.569 52.725", "Si -3.347 12.879 54.471", "Ni 2.804 8.246 45.104", "Ni -2.231 2.858 45.789", "Si -6.459 7.590 44.567", "Si 0.056 2.185 46.320", "Ni -6.084 6.805 47.825", "Ni 2.805 8.269 50.561", "Ni -2.194 2.875 51.219", "Ni 0.457 1.404 48.503", "Si -6.478 7.588 50.015", "Si 3.200 7.464 47.289", "Si -1.812 2.080 49.046", "Si 0.065 2.206 51.802", "Ni -6.087 6.809 53.259", "Ni 0.458 1.419 53.937", "Si 3.197 7.489 52.725", "Si -1.807 2.100 54.471", "Ni -3.370 5.194 45.114", "Ni -4.498 7.521 45.778", "Si -1.096 4.478 44.627", "Si -2.244 6.823 46.323", "Ni -0.709 3.709 47.824", "Ni -3.357 5.193 50.558", "Ni -4.506 7.495 51.215", "Ni -1.850 6.021 48.503", "Si -1.089 4.503 50.016", "Si -2.971 4.397 47.291", "Si -4.113 6.712 49.041", "Si -2.247 6.827 51.801", "Ni -0.697 3.729 53.259", "Ni -1.852 6.039 53.937", "Si -2.962 4.410 52.725", "Si -4.117 6.719 54.471"]}, "notes_on_the_results": {"warnings": ["In r²SCAN a site in the second atomic layer of Si is only 0.04 eV over the interface's lowest and gives a shift of −0.37 eV, so the shift hangs on which is taken.", "In r²SCAN a site about halfway to the interior of Si differs from the like site there by −0.23 eV, so that reference depends on its depth or its neighbours."]}, "run_times": ["r²SCAN relaxation in our DFT code, 32 runs (271 to 272 atoms): 442 to 1,452 s each on 16 vCPUs (AMD EPYC).", "search of the dopant's sites with the learned potential PET-MAD (271 atoms): 1,617 s on 16 vCPUs (AMD EPYC).", "r²SCAN single point in our DFT code, 13 runs (2 to 271 atoms): 3 to 357 s each on 16 vCPUs (AMD EPYC).", "r²SCAN single point in our DFT code, 17 runs (271 to 542 atoms): 382 to 974 s each on 32 vCPUs (AMD EPYC).", "HSE06 single point in our DFT code, 6 runs (271 atoms): 462 to 1,128 s each on 60 vCPUs (Intel Xeon).", "HSE06 single point in our DFT code, 6 runs (271 atoms): 434 to 499 s each on 32 vCPUs (AMD EPYC).", "r²SCAN relaxation in our DFT code, 4 runs (542 atoms): 796 to 1,217 s each on 60 vCPUs (AMD EPYC, Intel Xeon).", "r²SCAN band edges of a bulk crystal in our DFT code, 2 runs (2 atoms): 5 s each on 16 vCPUs (AMD EPYC).", "HSE06 band edges of a bulk crystal in our DFT code (2 atoms): 7 s on 16 vCPUs (AMD EPYC)."]}